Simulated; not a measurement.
{"formula": "La3Ti4O12", "space_group": "Amm2", "property": "plasma frequency and Fermi velocity", "method": {"name": "r²SCAN+U (U = 1.4 eV on Ti)", "program": "The DFT code and BoltzTraP2 26.3.1", "known_error": "In our tests on 28 metals, its plasma frequencies missed the measured ones by 13% in the median and were mostly too high, most of all in the magnets Fe and FeSn, at 1.7 and 2.6 times the measured."}, "notes": ["BoltzTraP2 interpolated the bands from 154 irreducible k-points. The sums over the Fermi surface are at 300 K, without spin–orbit coupling. The plasma frequency is Drude's, unscreened. All electrons are taken to have one mean free path λ, which isn't calculated. Correlations that make electrons heavier are left out.", "These figures depend on the U, and this method can leave a real Mott insulator metallic.", "These are the figures of the magnetic order that is given, and can change much with that order.", "The remaining notes are on the crystal's structure and ground state.", "r²SCAN+U can choose the wrong magnetic order, or give one to a crystal that really has none."], "caution": "The crystal's structure or ground state is in some doubt; see the notes after the results.", "structure": {"cell": {"a": 7.784, "b": 7.741, "c": 7.848}, "sites": [["La", "2a", 0, 0, 0], ["La", "2a", 0, 0, 0.4946], ["La", "2b", 0.5, 0, 0.4945], ["Ti", "8f", 0.2584, 0.2499, 0.7481], ["O", "4c", 0.1995, 0, 0.7515], ["O", "4c", 0.2807, 0, 0.2594], ["O", "4d", 0, 0.207, 0.2456], ["O", "4e", 0.5, 0.2112, 0.7431], ["O", "8f", 0.2381, 0.2381, 0.4998]], "relaxed_in": "r²SCAN+U (U = 1.4 eV on Ti)", "starting_structure": "a calculated one from the Materials Project"}, "values": {"plasma_frequency_eV": 1.73, "rms_fermi_velocity_1e5_m_per_s": 2.89, "resistivity_times_mean_free_path_1e-16_ohm_m2": 48.1, "lowest_plasma_frequency_eV": 1.63, "highest_plasma_frequency_eV": 1.87, "resistivity_times_mean_free_path_along_best_axis_1e-16_ohm_m2": 43.4, "resistivity_times_mean_free_path_along_worst_axis_1e-16_ohm_m2": 54.5, "spin_polarisation_of_current_percent": 100}, "ground_state": {"method": "r²SCAN+U", "program": "dft", "energy_above_hull_meV_per_atom": 35, "magnetic_order": "ferromagnetic", "kind_of_order_is_decided_in_this_method": false}, "notes_on_the_results": {"notes": ["The plasma frequency is 1.87 eV along c, 1.69 along b and 1.63 along a, with a root mean square of 1.73.", "The resistivity times λ is 43.4 × 10⁻¹⁶ Ω m² along c, 47.8 along a and 54.5 along b, with a harmonic mean of 48.1.", "The mean plasma frequency is 1.73 eV for the majority spin and 0.03 eV for the minority spin, which add in squares. In these sums the two spins have 0.17 and 0.00 states per eV and atom. With one relaxation time, the current's spin polarisation is 100%, in favour of the majority spin.", "The remaining notes are on the crystal's structure and ground state.", "Another structure of this formula, one built by analogy with a form of Nd₃Ti₄O₁₂, in space group Pnma, lies 24 meV per atom below the crystal.", "The magnetic order is undecided, since a rougher run with opposed spins, which are slight within the atomic spheres, ended near or below parallel spins and wasn't followed up.", "The crystal comes out as a metal with its U, which suits insulators: a U favours moments, and an order of charges or orbitals that would open a gap can be missed."]}, "run_times": {"this_property": ["r²SCAN+U single point with band energies, 3 runs (19 atoms, 392 k-points, spin-polarised): from 80 s (bands at 62 k-points) to 4.5 min (bands at 320 k-points) on 16 vCPUs (Intel Xeon), summing to 8.6 min.", "BoltzTraP2, band interpolation and Boltzmann transport, 2 runs (19 atoms, 8 bands): 2 s (62 irreducible k-points) and 2 s (154 irreducible k-points) on 4 vCPUs (AMD EPYC).", "Together these used 2.3 vCPU-hours."]}}